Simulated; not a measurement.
{"formula": "Ti2PdAu2", "space_group": "Cmcm", "property": "Mössbauer parameters", "of": {"nucleus": "197Au"}, "method": {"name": "r²SCAN", "program": "dft", "known_error": "Those of linear gold(I) were 11 to 38% too small, and those of square-planar gold(III) up to 1.9 mm/s off, most of all where the measured one is near zero. These runs use the DFT code's usual PAW data, as the ground state did."}, "notes": ["The hyperfine field rests on the calculated magnetic order, leaves out its orbital and dipolar parts, which can be as large, and isn't given as a value. It has hardly been tested at this nucleus, and may be several times off.", "Spin–orbit coupling is left out, which can move the gradients at and beside Au. In our tests it moved some heavy elements' by next to nothing, and Bi's in Bi₂Se₃ by over half.", "The gradients are those of the magnetic state, whose order, uneven filling of the orbitals or slight distortion can give a site a gradient or an asymmetry that the structure's symmetry forbids.", "The line was fitted to shifts from −1.47 to +2.45 mm/s, so one outside that range may be further off.", "The remaining notes are on the crystal's structure and ground state.", "r²SCAN can give a metal moments that are too large, or that the real one lacks, and can choose the wrong order."], "structure": {"cell": {"a": 14.396, "b": 4.85, "c": 4.704}, "sites": [["Ti", "8g", 0.0985, 0.2036, 0.25], ["Pd", "4c", 0, 0.686, 0.25], ["Au", "8g", 0.1948, 0.7009, 0.25]], "relaxed_in": "r²SCAN", "starting_structure": "a calculated one, made by putting other elements into a structure from the Materials Project or the Crystallography Open Database and relaxing it with the learned potential PET-OMat"}, "values": {"sites": {"Au": {"isomer_shift_mm_per_s": null, "quadrupole_splitting_mm_per_s": -1.36, "Vzz_1e21_V_per_m2": -12.8, "asymmetry": 0.07, "Vzz_axis": "along its bonds to Pd and Ti", "contact_hyperfine_field_T": null}}}, "ground_state": {"method": "r²SCAN", "program": "dft", "energy_above_hull_meV_per_atom": 67, "magnetic_order": "antiferromagnetic"}, "notes_on_the_results": {"notes": ["The parameters are for atoms at rest. Velocities are for the γ ray of 77.3 keV. The splitting has the sign of eQVzz, for the ground level's tabulated quadrupole moment Q of +547 mb (Stone, IAEA, INDC(NDS)-0833, 2021).", "At Au the isomer shift comes out as +3.88 mm/s.", "At Au the calculation gives a contact hyperfine field of size 16.1 T.", "By Löwdin's projections in the DFT code, Au's d orbitals hold 9.62 electrons, and dxy + dx²−y² − (dxz + dyz)/2 − dz² is +0.02, with z along the axis of Vzz. These counts move charge from anions to cations, so they compare only between sites with like neighbours, and to about 0.03 electron. A positive imbalance makes Vzz more positive, but uneven p orbitals, which aren't counted, often outweigh it.", "The isomer shift is against a source in Pt, from the density at the nucleus by a straight line that is fitted to the measured shifts of 12 sites. It misses those by nearly a fifth of their range, so the shift isn't given as a value."]}, "run_times": {"this_property": ["r²SCAN single point with electric field gradients (20 atoms, 616 k-points, spin-polarised): 1.8 min on 16 vCPUs (Intel Xeon).", "r²SCAN single point with electric field gradients on a coarser k-mesh as a check (20 atoms, 270 k-points, spin-polarised): 40 s on 16 vCPUs (Intel Xeon).", "r²SCAN single point (20 atoms, 288 k-points, spin-polarised): 82 s on 16 vCPUs (Intel Xeon).", "Together these used 61 vCPU-minutes."]}}